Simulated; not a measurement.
{"formula": "BiCuF5", "space_group": "C2/c", "property": "magnetic ordering temperature, exchange couplings and magnons", "method": {"name": "r²SCAN+U (U = 3 eV on Cu) fit to collinear orders' energies, with a classical Monte Carlo", "program": "The DFT code and UppASD 6.0.2", "known_error": "Our tests had too few crystals with such spins to give its error."}, "notes": ["These values belong to the calculated collinear order, which may well not be the real one, and another order would have others.", "The couplings are from the energies of collinear orders, with the relaxed crystal held. 15 runs were made, in cells of up to 28 atoms. The k-meshes have 24 to 45 points.", "The Curie–Weiss temperature is much rougher than an ordering temperature, and can have the wrong sign where couplings compete.", "With the same couplings, quantum spins S would have mean-field and Curie–Weiss temperatures (S + 1)/S times as large as these classical ones.", "With a U the couplings and magnons may still be too strong. Classical spins order too low, which can hide that in the temperature.", "The values leave out spin–orbit coupling.", "The remaining notes are on the crystal's structure and ground state.", "In our tests on five chlorides and bromides, the gap in r²SCAN with a U was up to 1.5 eV too narrow. We have tested no fluoride, whose gap may be several eV too narrow.", "r²SCAN+U can choose the wrong magnetic order, or give one to a crystal that really has none.", "Where Cu is beyond divalent, the gap and the moments can be false: r²SCAN with a U gave both to LaCuO₃, whose films are paramagnetic metals (Wang et al., arXiv:2504.07369, 2025)."], "structure": {"cell": {"a": 8.989, "b": 7.06, "c": 7.48, "beta": 114.54}, "sites": [["Bi", "4e", 0, 0.4442, 0.25], ["Cu", "4a", 0, 0, 0], ["F", "4e", 0, 0.0928, 0.25], ["F", "8f", 0.0045, 0.318, 0.9505], ["F", "8f", 0.2295, 0.0132, 0.6182]], "relaxed_in": "r²SCAN+U (U = 3 eV on Cu)", "starting_structure": "a calculated one from the Alexandria database"}, "values": {"neel_temperature_K": null}, "ground_state": {"method": "r²SCAN+U", "program": "dft", "energy_above_hull_meV_per_atom": 55, "magnetic_order": "antiferromagnetic"}, "notes_on_the_results": {"notes": ["Without a U, this fit gave KCuF₃ five times its measured temperature, so with spins on Cu none of the figures below is given as a value.", "They are fitted to E = −Σ J e·e over pairs of unit vectors, so a positive J favours parallel spins. There are 6 couplings, out to 7.5 Å, which take in those of longer bonds. Of the couplings, 5 are too small to tell from none, and taken as none. The fit misses the energies by 0.69 meV per spin, where those energies span 14 meV per spin. So large a misfit could hide weak couplings that matter, so the results are rough. The spins are Cu 1.0 μB, by the orders' net moments.", "The chief couplings in meV, each with the first atom's number of such neighbours and how their spins lie: Cu–Cu −6.40 (2 at 3.74 Å, opposed).", "All of one atom's couplings add up to: Cu +12.8 meV. In such a sum each counts as positive where it favours this order. In the model, parallel spins lie 13 meV per spin above this order, with the structure held.", "In the model this order is stable against every small turn, so no spiral, canting or other order lies lower.", "In a classical Monte Carlo (UppASD) it orders at 1.6 K, against 50 K in mean field. Its couplings of over a twentieth of the strongest join the spins only into chains. The Monte Carlo's figure then rests on what little holds the order together, and on the shape of the sample that was simulated, so it isn't given as a value. Whether and where the real crystal orders would also depend on quantum fluctuations and on the anisotropy, which is left out. The Curie–Weiss temperature is −50 K.", "Magnons, by UppASD's linear spin-wave theory without anisotropy: their band is 26 meV wide, and long waves travel at 15 km/s in the fastest direction. The long waves' speed in the slowest direction couldn't be settled."]}, "run_times": {"this_property": ["r²SCAN+U single point, 2 runs (14 atoms, 45 k-points, spin-polarised): 20 to 23 s each on 4 vCPUs (AMD EPYC).", "r²SCAN+U single point, 13 runs (28 atoms, spin-polarised): from 12 s to 23 s (both of those: 24 k-points) on 16 vCPUs (AMD EPYC), summing to 3.7 min.", "UppASD, classical Heisenberg Monte Carlo temperature scan with the model's ground state and spin waves (2 spins and 2 couplings per cell, supercells of some thousands of spins): 23 s on 16 vCPUs (Intel Xeon).", "Together these used 69 vCPU-minutes."]}}